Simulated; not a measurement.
{"formula": "MgHfO3", "space_group": "R3c", "property": "second-order optical susceptibility", "method": {"name": "r²SCAN perturbation theory to third order, for the electrons at low frequency with the ions held", "program": "The DFT code, with our own scripts for the figures over directions", "known_error": "In our tests on 17 crystals with gaps over 1.5 eV in r²SCAN, a main entry was typically 15% from the one measured with infrared light and at worst 3 times it, in NaNO₂, and small entries were far rougher."}, "notes": ["The response has local fields but no excitons, and keeps r²SCAN's own gap, which is about 5.9 eV on its k-mesh, though a mesh can miss the band edges.", "d is half of χ⁽²⁾, in Voigt's notation with x along a and z along c. Symmetry, and Kleinman's at low frequency, gives the entries that aren't listed, and all change sign in the inverted crystal.", "A powder's d is Kurtz and Perry's root mean square over orientations, which ignores phase matching. The largest d is a size, without its sign.", "Miller's ratio is the powder's d over the cube of the mean linear susceptibility.", "The values leave out spin–orbit coupling.", "The remaining notes are on the crystal's structure and ground state.", "The gap in r²SCAN is typically 20 to 30% too narrow, by our tests."], "structure": {"cell": {"a": 5.262, "c": 14.206}, "sites": [["Mg", "6a", 0, 0, 0], ["Hf", "6a", 0, 0, 0.2106], ["O", "18b", 0.0345, 0.3618, 0.2739]], "relaxed_in": "r²SCAN", "starting_structure": "a calculated one, made by putting other elements into a structure from the Materials Project or the Crystallography Open Database and relaxing it with the learned potential PET-OMat"}, "values": {"powder_d_pm_per_V": 2.51, "largest_d_with_pump_and_harmonic_polarised_alike_pm_per_V": 5.59, "light_polarised_for_that_d": "along c", "d_pm_per_V": {"d33": -5.59, "d22": 1.56, "d31": 0.66}, "refractive_indices_for_light_polarised": {"across c": 1.968, "along c": 1.942}, "miller_ratio_pm_per_V": 0.11}, "ground_state": {"method": "r²SCAN", "program": "dft", "energy_above_hull_meV_per_atom": 32, "magnetic_order": "none"}, "run_times": {"this_property": ["r²SCAN DFPT Raman tensors and χ⁽²⁾ with their ground state (10 atoms, 3×3×3 k-mesh, 4×4×4 k-mesh for the density and further k-points of its own for the field's response): 28 s on 16 vCPUs (AMD EPYC)."]}}